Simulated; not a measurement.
{"formula": "EuIrGe2", "space_group": "Cmcm", "property": "orbital make-up of the electronic states", "method": {"name": "r²SCAN, with Löwdin's projections of the states", "program": "our DFT code", "known_error": "In our tests on 61 crystals, our DFT code and VASP agreed within 0.05 eV on a centre and 1 point on a share nine times in ten, but another choice of orbitals often changes a share by 10 to 60% of itself, and typically moves a centre by 0.1 eV, or by 0.3 for an early metal's d and 0.7 for a metal's p."}, "notes": ["Our DFT code projects the states on free atoms' orbitals, made orthogonal by Löwdin's method, and our own script averages over energy, so counts and shares are approximate.", "A shell's centre is the mean energy of the middle 80% of its filled states, over all its element's atoms, and its marks are the means around their 10% and 90% points. Its count includes its share of the bonds, so a formally empty shell has one too.", "Energies are from the Fermi level, and states are counted down to −12 eV, or −17 for Eu 5d, Ge 4s and Ge 4p. A shell may have gaps between its marks, so its centre is a mean and needn't be a level. Weight in a distant band can pull a mark far out, and the centre too.", "Densities of states are of both spins, and are converged to about 5%, except beside narrow peaks and in dips. Those at the Fermi level are averaged over about 0.1 eV, so beside a steep edge they take in its tail.", "The rest of the states lies in shells that aren't named, such as most elements' outer s, or in no orbital, as between the atoms. Most metals' empty p shells aren't projected on, so their neighbours' counts and shares take in part of that weight.", "The d shell of Eu is wide enough to take in part of the neighbours' states, so its weight in the filled states and at the Fermi level can be too high.", "These states are calculated without spin–orbit coupling, which would split Eu 4f and Ir 5d.", "The remaining notes are on the crystal's structure and ground state.", "r²SCAN puts Eu's filled 4f levels too high, which narrows the gap of a compound of divalent Eu or closes it, and its volume can be 5% too small. It also binds trivalent Eu too weakly, by about 0.6 eV for each Eu atom beyond its usual error, in our test against measurement.", "r²SCAN can choose the wrong magnetic order in a metal."], "values": {"filled_shells": {"Eu 5d": {"electrons_per_atom": 1.7, "centre_eV": -3.33, "lower_mark_eV": -9.6, "upper_mark_eV": -0.4}, "Eu 4f": {"electrons_per_atom": 6.8, "centre_eV": -0.36, "lower_mark_eV": -0.5, "upper_mark_eV": -0.2}, "Ir 5d": {"electrons_per_atom": 8.1, "centre_eV": -2.97, "lower_mark_eV": -5.3, "upper_mark_eV": -1.1}, "Ge 4s": {"electrons_per_atom": 1.3, "centre_eV": -9.04, "lower_mark_eV": -10.9, "upper_mark_eV": -4.0}, "Ge 4p": {"electrons_per_atom": 2.7, "centre_eV": -3.39, "lower_mark_eV": -6.9, "upper_mark_eV": -0.7}}, "states_at_the_fermi_level_per_eV_per_atom": 0.73, "mean_states_per_eV_per_atom_in_ranges_from_the_fermi_level": {"−1.5 to 0 eV": 1.66, "−0.3 to 0 eV": 1.98, "0 to 0.3 eV": 0.54, "0 to 1.5 eV": 0.4}, "shares_at_the_fermi_level_percent": {"Eu 4f": 37, "Ge 4p": 24, "Ir 5d": 17, "Eu 5d": 16, "Ge 4s": 3, "the rest": 4}, "states_at_the_fermi_level_per_eV_per_atom_of_its_element": {"Eu 5d": 0.47, "Eu 4f": 1.07, "Ir 5d": 0.49, "Ge 4s": 0.042, "Ge 4p": 0.34}}, "structure": {"cell": {"a": 4.43, "b": 17.299, "c": 4.281}, "sites": [["Eu", "4c", 0, 0.1068, 0.25], ["Ir", "4c", 0, 0.3199, 0.25], ["Ge", "4c", 0, 0.4588, 0.25], ["Ge", "4c", 0, 0.7518, 0.25]], "relaxed_in": "r²SCAN", "starting_structure": "a calculated one from the Materials Project"}, "ground_state": {"method": "r²SCAN", "program": "our DFT code", "energy_above_hull_meV_per_atom": 0, "magnetic_order": "antiferromagnetic"}, "notes_on_the_results": {"notes": ["Within 1.5 eV of the Fermi level the density of states, per eV and atom and averaged over about 0.1 eV, is highest (6.04) at −0.35 eV. It stays above half of that from −0.47 to −0.23 eV. Within 1.5 eV of the Fermi level it is lowest (0.29) at +1.10 eV."]}, "run_times": {"this_property": ["Our DFT code, r²SCAN single point with density of states (16 atoms, 128 k-points, 960-point k-mesh for the density of states, spin-polarised): 2.1 min on 16 vCPUs (AMD EPYC)."]}}